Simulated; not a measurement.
{"formula": "Mg4ZnO5", "space_group": "C2/m", "property": "Seebeck coefficient against doping and temperature", "of": {"carriers": "holes"}, "method": {"name": "Boltzmann equation at a constant relaxation time, on HSE06's bands with spin–orbit coupling, as our own script fitted them to its levels and r²SCAN's", "program": "The DFT code and BoltzTraP2 26.3.1"}, "notes": ["BoltzTraP2 interpolated the bands from 552 k-points that symmetry leaves distinct, and misses further points near the edges by about 2 meV.", "Each mass is that of one parabolic band with as many holes and the same conductivity or Seebeck coefficient.", "The values without an axis are for grains of all orientations side by side. In so low a symmetry the axes are the conductivity's principal ones, which are found anew at each doping and temperature.", "While one sign of carrier conducts, the coefficient depends on how the relaxation time changes with energy, and not on its length. The second set of values has scattering in proportion to the density of states, which in doped crystals missed measurements by more, nearly always falling short, and sometimes had the wrong sign.", "Doping only moves the Fermi level in the static crystal's bands, which is crude at 10²¹ per cm³. Phonon drag and polarons are left out, and whether the crystal can be so doped or so heated isn't calculated.", "The remaining notes are on the crystal's structure and ground state.", "The gap in r²SCAN is typically 20 to 30% too narrow, by our tests."], "caution": "Some of these results are doubtful; see the notes after them.", "values": {"net_doping_per_cm3": [1e+18, 1e+19, 1e+20, 1e+21], "seebeck_coefficient_microvolt_per_K": {"300 K": [673, 476, 291, 142], "600 K": [791, 593, 396, 208], "900 K": [839, 641, 443, 248]}, "seebeck_coefficient_with_scattering_by_density_of_states_microvolt_per_K": {"300 K": [542, 345, 160, 56], "600 K": [687, 489, 295, 134], "900 K": [763, 565, 368, 186]}, "seebeck_coefficient_by_axis_microvolt_per_K": {"best conducting": {"300 K": [644, 447, 261, 120], "600 K": [768, 570, 374, 190], "900 K": [822, 623, 426, 233]}, "second": {"300 K": [762, 565, 373, 178], "600 K": [826, 627, 428, 228], "900 K": [854, 656, 457, 258]}, "third": {"300 K": [684, 486, 297, 139], "600 K": [798, 600, 403, 217], "900 K": [858, 660, 462, 270]}}, "conductivity_over_relaxation_time_1e18_per_ohm_m_s": {"300 K": [0.018, 0.18, 1.7, 14], "600 K": [0.013, 0.13, 1.3, 12], "900 K": [0.011, 0.11, 1.1, 10]}, "conductivity_over_relaxation_time_by_axis_1e18_per_ohm_m_s": {"best conducting": {"300 K": [0.034, 0.34, 3.2, 22], "600 K": [0.02, 0.2, 2.0, 17], "900 K": [0.015, 0.15, 1.5, 14]}, "second": {"300 K": [0.01, 0.1, 1.1, 13], "600 K": [0.012, 0.12, 1.2, 13], "900 K": [0.011, 0.11, 1.1, 11]}, "third": {"300 K": [0.0083, 0.083, 0.81, 6.8], "600 K": [0.0063, 0.063, 0.63, 5.8], "900 K": [0.0056, 0.056, 0.56, 5.4]}}, "fermi_level_below_the_valence_band_top_eV": {"300 K": [-0.12, -0.06, 0.0, 0.08], "600 K": [-0.33, -0.21, -0.09, 0.04], "900 K": [-0.56, -0.39, -0.21, -0.02]}, "conductivity_mass_in_electron_masses": {"300 K": [1.6, 1.6, 1.7, 2.0], "600 K": [2.2, 2.2, 2.2, 2.4], "900 K": [2.6, 2.6, 2.6, 2.7]}, "seebeck_mass_in_electron_masses": {"300 K": [4.0, 4.1, 4.4, 5.6], "600 K": [5.0, 5.0, 5.0, 5.1], "900 K": [4.9, 4.9, 4.9, 4.8]}, "highest_power_factor_over_relaxation_time_1e10_W_per_m_K2_s": {"300 K": 28, "600 K": 51, "900 K": 63}, "doping_at_that_power_factor_per_cm3": {"300 K": 1e+21, "600 K": 1e+21, "900 K": 1e+21}, "seebeck_coefficient_at_that_power_factor_microvolt_per_K": {"300 K": 142, "600 K": 208, "900 K": 248}, "gap_of_these_bands_eV": 5.4}, "structure": {"cell": {"a": 9.89, "b": 2.984, "c": 7.304, "beta": 119.53}, "sites": [["Mg", "4i", 0.2017, 0, 0.7996], ["Mg", "4i", 0.4016, 0, 0.602], ["Zn", "2a", 0, 0, 0], ["O", "2c", 0, 0, 0.5], ["O", "4i", 0.2013, 0, 0.303], ["O", "4i", 0.3974, 0, 0.1022]], "relaxed_in": "r²SCAN", "starting_structure": "a calculated one from the Alexandria database"}, "ground_state": {"method": "r²SCAN", "program": "dft", "energy_above_hull_meV_per_atom": 18, "magnetic_order": "none"}, "notes_on_the_results": {"notes": ["The bands are r²SCAN's, corrected by a fit to HSE06's own levels at 59 k-points. Near the edges the fit misses a point that is left out of it by about 7 meV, on average.", "The bands have a gap of 5.40 eV, against a gap of 4.35 eV in r²SCAN with spin–orbit coupling.", "Within 0.3 eV of their top, the valence bands have maxima at the zone-boundary point k = (1, 0, −0.5) (one valley), at a point near k = (0.58, 0.12, 0.07) (4 valleys, 0.06 eV lower), at a point near k = (0, 0.17, 0.5) (2 valleys, 0.07 eV lower), at a point near k = (0.8, 0, −0.04) (one valley, 0.13 eV lower) and further off at other points. Here k is in the reciprocal axes of the conventional cell. Valleys with a barrier of under 15 meV between them count as one.", "The highest power factor is sought among the dopings of 10¹⁷ to 10²¹ per cm³ that give the coefficient the carriers' own sign, and leave the Fermi level within 0.5 eV of the gap. At 300, 600 and 900 K it is still rising at one of those limits."], "on_the_method": {"known_error": "In our only tests with gaps over 1 eV in r²SCAN, on three oxides and TiCoSb, whose gaps reach 2.2 eV, it fell short of all 14 measured coefficients, typically by a third."}}, "run_times": {"this_property": ["r²SCAN+SOC single point with band energies, 7 runs (10 atoms, 108 k-points): from 7 s (bands at 20 k-points) to 22 s (bands at 141 k-points) on 16 vCPUs (AMD EPYC), summing to 91 s.", "Gaussian-process model of a hybrid's correction to the bands, 3 runs: 3 to 6 s each on 4 vCPUs (AMD EPYC), summing to 14 s.", "HSE06+SOC single point with band energies, 2 runs (10 atoms, 54 k-points, light settings): 54 s (bands at 17 k-points) and 59 s (bands at 22 k-points) on 16 vCPUs (AMD EPYC).", "BoltzTraP2, band interpolation and Boltzmann transport (10 atoms, 8 bands, 552 irreducible k-points): 18 s on 4 vCPUs (AMD EPYC).", "BoltzTraP2, band interpolation and search for valleys (10 atoms, 8 bands, 552 irreducible k-points): 14 s on 4 vCPUs (AMD EPYC).", "Together these used 57 vCPU-minutes."]}}